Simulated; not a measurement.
{"step": "HCOOH* → COOH* + H*", "covered_by": "(EtCp)*, 3 in the cell, or 1.9 a nm²", "abbreviations": {"EtCp": "ethylcyclopentadienyl, C7H9"}, "face": "Ru(0001)", "about": "Part of a network of reactions for the thermal atomic layer deposition of Ru on itself. The slab was cut from the crystal at rev-vdW-DF2's lattice (a = 2.711, c = 4.276 Å), and is 6.4 Å thick, with its lowest 50% of atoms held. In rev-vdW-DF2's tests of this slab with Cl, CO and an adatom, a finer k-mesh than the energies' moved an energy of adsorption by up to 0.01 eV (0.5%), a wider cell (where the site was the same) by 0.01 eV (0.6%), and more held layers by 0.07 eV (3.3%), where the percentages are of those energies' mean size.", "method": "Plane-wave PAW DFT in our DFT code. rev-vdW-DF2 made the structures and vibrations, from starts that learned potentials proposed, and r²SCAN+rVV10, optB88-vdW and RPBE are single points on those structures. optB88-vdW is close kin to rev-vdW-DF2, so their agreement shows little. RPBE has no dispersion, so it binds large fragments too weakly, to the slab and to each other. A star marks what is adsorbed. Energies are electronic, with no zero-point energy unless they say so. PET-MAD ran with D3 dispersion. The slab is Ru100, with its lowest 50 atoms held, in a cell of 1.59 nm² by 25 Å, with a dipole correction. Its k-mesh is 2×2 shifted for structures and 3×3 shifted for energies, which are extrapolated from a Gaussian smearing of 0.2 eV. Each energy had a search for lower electronic states. rev-vdW-DF2's also tested for a magnet, and the other methods have spin only where it found one. In a bond or a structure the slab's atoms are marked (s) and the layer's (l), and z is from the slab's highest atom under the layer alone. Atoms count as bonded within 1.22 times the sum of their covalent radii plus 0.1 Å, and hollows of different stacking aren't told apart. Wavenumbers are with the slab held still, so by the reduced mass the stretch of a bond to one of its atoms is too low, by up to about half where that atom is much the lighter. The layer is held still too, so the stretch of a heavy atom's bond to one of its light atoms can be several times too low. The layer's copies are spectators, and whatever the equation names is added to them. Every structure has that same count, which stay whole on the slab but are arranged anew, and its energy is taken against the layer alone, as its own search arranged it, which needn't be the lowest way. What is added can squeeze the spectators into the rest of a small cell, which can cost more than on a wide face at this coverage. Only a metal atom that is added, bare or in a complex, may bond to spectators, and not if one of its ligands is their like. Any other bond to one counts as another species, and so as another step. Whether such a layer would form, or last at a process's temperature, isn't tested here. Each reactant and product is at its lowest found, in a cell of its own with the whole layer.", "the_layer_alone_in_rev-vdW-DF2": {"copies_by_their_bonds": {"C to 1 Ru (×4); C to 2 Ru": 2, "C to 1 Ru (×5)": 1}}, "search": "The learned potential PET-MAD began 18 scans and 40 guesses with the bonds half made, tried tops in 64 further arrangements of the spectators, and refined the lowest. DFT tried 3 of its lowest paths, and a lower one may exist. Moves between sites, of the spectators too, are taken to be faster than the step.", "known_errors": ["Against 15 barriers of small molecules on Ru, Rh, Ir and NiAl, derived from measurements (three are those of functionals that match molecular beams, one of them RPBE), the mean absolute error was 0.41 eV (46% of the mean size) in rev-vdW-DF2, 0.50 (55%) in r²SCAN+rVV10, 0.35 (39%) in optB88-vdW and 0.16 (18%) in RPBE. On average rev-vdW-DF2 put the 7 from the gas 0.56 eV (77%) too low, the 5 splittings on the surface 0.29 eV (31%) too low and the 3 recombinations 0.28 eV (22%) too high. In rev-vdW-DF2, 29 differences between them of over 0.2 eV (0.87 on average) were 58% off, and 86% had the right sign. So rev-vdW-DF2 missed our pass mark (0.2 eV and 25%, with differences under 50% off and 85% right in sign). RPBE met it. Trends between faces are barely tested. No measured case had a halogen, a precursor or a large ligand, or was on Mo or a silicide.", "That check is of clean faces. Among spectators only two values were checked, water's binding among O on Ru and CO's barrier to burning among O on Rh (with 0.44 of a layer, against the measured 0.5), and the mean absolute error was 0.18 eV (20% of the mean size) in rev-vdW-DF2, 0.33 (37%) in r²SCAN+rVV10, 0.18 (21%) in optB88-vdW and 0.27 (30%) in RPBE. These are too few for a pass.", "A lower arrangement may exist. A fragment that is no step's reactant has seldom had such a start.", "Of 161 random states and tops on covered faces, a search twice as long from another seed found one lower by over 0.1 eV for 29 (18%), by 1.12 eV at most, and only a higher one for 25. It found one for 1 of the 2 that had none.", "In 14 random cases with no spin in the narrower cells, VASP's r²SCAN+rVV10 gave the saddles' heights over their two ends within 0.008 eV of this program's on average (1.0% of their mean size), and 0.04 eV at worst."], "outcome": "The top is a saddle that was converged on DFT's forces, with a negative curvature along its mode. DFT relaxations from its two sides gave the structures before and after it. Those could stop at 0.05 eV/Å, so either may be a shelf and no true minimum.", "top_above_the_reactants_eV": {"covered": {"rev-vdW-DF2": 0.32, "r²SCAN+rVV10": 0.15, "optB88-vdW": 0.43, "RPBE": 0.83, "range": "0.68 eV, 157% of their mean size (0.28 eV without RPBE)"}, "clean": {"rev-vdW-DF2": 0.22, "r²SCAN+rVV10": 0.06, "optB88-vdW": 0.34, "RPBE": 0.55}}, "top_above_the_free_molecule_eV": {"covered": {"rev-vdW-DF2": -0.43, "r²SCAN+rVV10": -0.77, "optB88-vdW": -0.41, "RPBE": 0.93, "range": "1.70 eV, 268% of their mean size (0.36 eV without RPBE)", "signs": "differ, but only by RPBE's"}, "clean": {"rev-vdW-DF2": -0.62, "r²SCAN+rVV10": -0.96, "optB88-vdW": -0.52, "RPBE": 0.36}}, "top_above_the_products_eV": {"covered": {"rev-vdW-DF2": 1.13, "r²SCAN+rVV10": 1.11, "optB88-vdW": 1.12, "RPBE": 1.33, "range": "0.22 eV, 19% of their mean size (0.02 eV without RPBE)"}, "clean": {"rev-vdW-DF2": 0.96, "r²SCAN+rVV10": 0.91, "optB88-vdW": 0.98, "RPBE": 1.09}}, "reaction_energy_eV": {"covered": {"rev-vdW-DF2": -0.81, "r²SCAN+rVV10": -0.96, "optB88-vdW": -0.69, "RPBE": -0.5, "range": "0.46 eV, 62% of their mean size (0.27 eV without RPBE)", "signs": "agree"}, "clean": {"rev-vdW-DF2": -0.73, "r²SCAN+rVV10": -0.86, "optB88-vdW": -0.64, "RPBE": -0.55}}, "rise_of_the_top_from_the_clean_face_eV": {"rev-vdW-DF2": 0.19, "r²SCAN+rVV10": 0.19, "optB88-vdW": 0.11, "RPBE": 0.56, "range": "0.45 eV, 171% of their mean size (0.08 eV without RPBE)", "signs": "agree"}, "rates": {"about": "By transition-state theory, at kT/h over the highest in free energy of the top and the two sides, with no tunnelling, diffusion or count of equivalent paths. Where two fragments meet, a constant is per site, and is to be multiplied by both coverages. The adsorbate's atoms vibrate harmonically on a rigid slab, with imaginary modes and those under 50 cm⁻¹ raised to that, which understates the entropy of what is loosely bound. They leave out the layer's own vibrations and the entropy of its arrangements.", "°C": [200, 300, 400], "forward": {"rev-vdW-DF2_zero_point_change_to_the_top_eV": -0.11, "rev-vdW-DF2_prefactor_over_the_top_at_300_°C_per_s": "2.3e+12", "log10_rate_constant_per_s": {"rev-vdW-DF2": [10.1, 10.5, 10.9], "r²SCAN+rVV10": [11.9, 12.1, 12.2], "optB88-vdW": [8.9, 9.6, 10.0], "RPBE": [4.7, 6.1, 7.1], "range": [7.2, 6.0, 5.1], "range_without_RPBE": [3.0, 2.5, 2.2]}}, "backward": {"rev-vdW-DF2_zero_point_change_to_the_top_eV": -0.03, "rev-vdW-DF2_prefactor_over_the_top_at_300_°C_per_s": "5.1e+12", "log10_rate_constant_per_s": {"rev-vdW-DF2": [0.9, 3.0, 4.5], "r²SCAN+rVV10": [1.1, 3.2, 4.6], "optB88-vdW": [1.0, 3.1, 4.6], "RPBE": [-1.2, 1.2, 3.0], "range": [2.3, 2.0, 1.6], "range_without_RPBE": [0.2, 0.2, 0.1]}}, "from_the_gas": {"about": "Of an ideal gas that is trapped at every collision, and then either leaves or takes this step, on 15 sites a nm². It assumes a free way to where the path begins, which may be a ready hole in the layer, so the real chance may be orders of magnitude lower.", "collisions_per_site_and_s_at_10_Pa": [12000.0, 11000.0, 10000.0], "log10_chance_per_collision_if_the_way_in_is_free": {"rev-vdW-DF2": [0.0, -0.2, -0.6], "r²SCAN+rVV10": [0.0, 0.0, 0.0], "optB88-vdW": [-0.1, -0.3, -0.7], "RPBE": [-13.4, -11.8, -10.6], "range": [13.4, 11.8, 10.6], "range_without_RPBE": [0.1, 0.3, 0.7]}}}, "in_rev-vdW-DF2": {"apart": {"HCOOH*": "O to 1 Ru", "H*": "H to 3 Ru", "COOH*": "O to 1 Ru; C to 1 Ru"}, "along_the_path": {"before": {"eV_against_the_top_on_the_structures_mesh": -0.01, "parting_C2–H3_Å": 1.21, "bonded": "O to 1 Ru (×2); C to 2 Ru; H to 1 Ru"}, "top": {"eV_against_the_top_on_the_structures_mesh": 0.0, "parting_C2–H3_Å": 1.35, "bonded": "O to 1 Ru (×2); C to 2 Ru; H to 1 Ru"}, "after": {"eV_against_the_top_on_the_structures_mesh": -0.65, "parting_C2–H3_Å": 2.68, "bonded": "O to 1 Ru; C to 2 Ru; H to 3 Ru"}}, "at_the_top": {"bonds_to_the_slab_Å": {"O1–Ru(s)": [2.2], "C2–Ru(s)": [2.08, 2.32], "H3–Ru(s)": [1.75], "O4–Ru(s)": [2.36]}, "own_bonds_Å": {"O1–C2": 1.29, "C2–H3": 1.35, "C2–O4": 1.44, "O4–H5": 0.98}, "bader_charge_e": -0.64, "bader_charges_e": {"O1": -1.1, "C2": 0.95, "H3": -0.02, "O4": -1.02, "H5": 0.56}, "work_function_eV": {"the_layer_alone": 3.76, "with_it": 3.58}, "wavenumbers_cm-1": "266i 106 144 209 244 312 513 557 749 799 823 1148 1315 1676 3511", "to_the_nearest_spectators_Å": ["O4–H(l) 2.47", "H3–H(l) 2.59", "O1–H(l) 2.94"], "structure_Å": "O1 0.00 0.00 2.04; C2 1.01 0.65 1.58; H3 2.22 0.07 1.75; O4 1.17 1.96 2.15; H5 0.33 2.13 2.64; Ru(s) -0.50 0.11 -0.10; Ru(s) 2.27 0.15 0.00; Ru(s) 0.85 2.55 -0.11; H(l) 3.22 3.33 2.26; H(l) 3.87 -1.75 2.55; H(l) -2.86 -0.51 2.51"}}, "notes": ["Some of the clean face's values are from a cell of another width."], "doubts": ["The barrier to getting through the layer from the gas has no estimate here, and may be what limits this step."], "run_times": ["a search for a fragment's layers with the learned potential PET-MAD (244 atoms): 4,527 s on 16 vCPUs (AMD EPYC).", "anneals by molecular dynamics, and relaxations with a learned potential, and not DFT (148 atoms): 138 s on one shared H100.", "relaxations with a learned potential, and not DFT (148 atoms): 2 s on one shared H100.", "rev-vdW-DF2 relaxation of a slab in our DFT code, 4 runs (148 atoms): 525 to 856 s each on 16 vCPUs (AMD EPYC).", "rev-vdW-DF2 single point on a slab in our DFT code, with a search for lower electronic states, 4 runs (148 to 153 atoms): 71 to 1,990 s each on 16 vCPUs (AMD EPYC, Intel Xeon).", "a search for a fragment's poses with the learned potential PET-MAD (105 atoms): 618 s on 16 vCPUs (AMD EPYC).", "a search for a step's saddles with the learned potential PET-MAD, 2 runs (105 to 153 atoms): 1,559 to 4,587 s each on 16 vCPUs (Intel Xeon).", "a search for a fragment's poses among spectators with the learned potential PET-MAD (153 atoms): 745 s on 16 vCPUs (Intel Xeon).", "rev-vdW-DF2 search for a saddle and its ends in our DFT code, with the learned potential PET-MAD choosing the steps (153 atoms): 4,224 s on 16 vCPUs (Intel Xeon).", "r²SCAN+rVV10 single point on a slab in our DFT code, with a search for lower electronic states, 2 runs (148 to 153 atoms): 371 to 876 s each on 16 vCPUs (AMD EPYC, Intel Xeon).", "optB88-vdW single point on a slab in our DFT code, with a search for lower electronic states, 2 runs (148 to 153 atoms): 96 to 160 s each on 16 vCPUs (AMD EPYC).", "RPBE single point on a slab in our DFT code, with a search for lower electronic states, 2 runs (148 to 153 atoms): 97 to 107 s each on 16 vCPUs (AMD EPYC).", "rev-vdW-DF2 force constants of an adsorbate by finite differences in our DFT code (153 atoms): 3,146 s on 16 vCPUs (Intel Xeon)."]}